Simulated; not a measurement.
{"formula": "CeS", "space_group": "Fm-3m", "property": "relaxed structure and ground state", "method": {"name": "MS2", "program": "VASP 6.6.1", "in_general": "The crystal is relaxed with density functional theory in VASP, a plane-wave PAW code, using MS2, a meta-GGA functional, with spin. DFT starts from a learned potential's guess (PET-MAD or PET-OMat) where that lies near the starting structure, and from the starting structure too where the guess goes far. A few collinear magnetic orders are tried wherever a moment survives, and the relaxation keeps the starting symmetry unless such an order lowers it. All this is at 0 K, for perfectly ordered crystals, without zero-point energy, spin–orbit coupling, a Hubbard U or long-range dispersion forces. VASP gives the energies, forces and stresses, and our own optimiser moves the atoms and the cell, with the stress corrected for the finite cutoff. In our tests, runs on one structure settled in states up to 0.17 eV per atom apart, and volumes were up to 8% too small.", "caveats": ["The ground state's runs didn't search the filling of the open d or f shell, so a state of lower energy, perhaps with a gap, may have been missed.", "In our tests on magnetic metals, MS2's runs in VASP on one structure settled in states up to 0.17 eV per atom apart."]}, "notes": ["Ce's 4f electrons are in the valence. Functionals often place such levels poorly, and we haven't tested MS2 on them."], "values": {"volume_Å3_per_atom": 24.0, "density_g_per_cm3": 5.96, "formation_energy_eV_per_atom": -2.21, "band_gap_eV": 0.0, "magnetic_order": "antiferromagnetic", "net_spin_moment_μB_per_formula_unit": 0.0, "largest_atomic_spin_moment_μB": 1.02}, "structure": {"cell": {"a": 5.769}, "sites": [["Ce", "4a", 0, 0, 0], ["S", "4b", 0.5, 0.5, 0.5]], "relaxed_in": "MS2", "starting_structure": "a measured one from the Crystallography Open Database", "before_relaxation": {"space_group": "Fm-3m", "cell": {"a": 5.778}, "sites": [["Ce", "4a", 0, 0, 0], ["S", "4b", 0.5, 0.5, 0.5]]}}, "measured": ["Measured at an unlisted temperature: a = 5.778 Å (Wyckoff, Crystal Structures, volume 1, 1963; COD 9008614). The relaxed volume is 0.5% smaller."], "notes_on_the_results": {"notes": ["Relaxed CeS: space group Fm-3m, 2 atoms in the primitive cell, 24.00 Å³ per atom, 5.96 g/cm³", "Neighbours: Ce has 6 S at 2.88 Å [CeS₆ octahedron]. S has 6 Ce at 2.88 Å.", "Formation energy: −2.210 eV per atom, from fcc Ce (space group Fm-3m) and orthorhombic S₈ (space group Fddd).", "Magnetism: antiferromagnetic, with no net moment. Spins are opposed in 2/3 of the Ce–Ce pairs at 4.08 Å and in none at 5.77 Å. The spins form alternating (100) layers, 2.9 Å apart. The pairs that S bridges at over 140° are Ce–S–Ce at 5.77 Å (180°), all parallel. The moments within atomic spheres, whose radii are about 0.4 of each atom's shortest bond and so grow with it, are Ce ±1.02 μB.", "This is the lowest state found from five collinear starts. On one structure close to the final one, rougher runs with fewer k-points give the states these energies in meV per Ce, by the share of Ce–Ce pairs that are opposed: this order (2/3 at 4.08 Å and none at 5.77 Å), −15.4; half at 4.08 Å and all at 5.77 Å, −13.6; parallel, 0. With each relaxed and with the full k-points, this state lies 14.7 meV per Ce below parallel spins.", "Band gap (MS2): none, so it is a metal. The density of states at the Fermi level, averaged over about 0.1 eV, is 0.87 per eV per atom."]}, "run_times": {"this_calculation": ["VASP, MS2 single point, 7 runs (light settings): from 36 s (2 atoms, 1,024 k-points) to 14 min (2 atoms, 1,024 k-points, spin-polarised) on 4 vCPUs (AMD EPYC), summing to 37 min.", "The learned potential PET-OMat, finite-difference Hessian to precondition DFT's relaxation, 8 runs: from 7 s to 10 s (both of those: 2 atoms) on 4 vCPUs, summing to 69 s.", "VASP, MS2 relaxation, 7 runs (2 atoms): from 44 s (6×6×6 k-mesh, 2 steps) to 29 min (13×13×13 k-mesh, spin-polarised, 4 steps) on 4 vCPUs (AMD EPYC), summing to 93 min.", "VASP, MS2 relaxation (4 atoms, 1,134 k-points, spin-polarised, 3 steps): 3.3 min on 16 vCPUs (Intel Xeon).", "VASP, MS2 single point with band energies (4 atoms, 1,134 k-points, bands at 138 k-points, spin-polarised): 3.0 min on 16 vCPUs (Intel Xeon).", "Together these used 10 vCPU-hours."]}}